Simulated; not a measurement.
{"step": "Al(N(CH3)2)F2* → AlF2* + N(CH3)2*", "face": "IrAl(110)", "about": "Part of a network of reactions for the thermal atomic layer deposition of IrAl on itself. The slab was cut from the crystal at rev-vdW-DF2's lattice (a = 3.006 Å), and is 6.5 Å thick, with its lowest 50% of atoms held and Al and Ir outermost. In rev-vdW-DF2 it had the lowest surface energy, by only 1 to 3%, of 8 endings of 5 low-index faces that aren't polar, each in its smallest cell, at chemical potentials midway between those of the film's equilibria with its two neighbouring solids. In rev-vdW-DF2's tests of this slab with Cl, CO and an adatom, a finer k-mesh than the energies' moved an energy of adsorption by up to 0.04 eV (2.2%), a wider cell (where the site was the same) by 0.02 eV (1.0%), and more held layers by 0.08 eV (4.1%), where the percentages are of those energies' mean size.", "method": "Plane-wave PAW DFT in our DFT code. rev-vdW-DF2 made the structures and vibrations, from starts that learned potentials proposed, and r²SCAN+rVV10, optB88-vdW and RPBE are single points on those structures. optB88-vdW is close kin to rev-vdW-DF2, so their agreement shows little, and RPBE has no dispersion, so it binds large fragments too weakly. A star marks what is adsorbed. Each fragment is alone in its cell on a clean face, where a film that grows is crowded and rough. Energies are electronic, with no zero-point energy unless they say so. The slab is Al32Ir32, with its lowest 32 atoms held, in a cell of 1.02 nm² by 25 Å, with a dipole correction. Its k-mesh is 2×2 shifted for structures and 3×3 for energies, which are extrapolated from a Gaussian smearing of 0.2 eV. Each energy had a search for lower electronic states. rev-vdW-DF2's also tested for a magnet, and the other methods have spin only where it found one. Wavenumbers are with the slab held still, so by the reduced mass the stretch of a bond to one of its atoms is too low, by up to about half where that atom is much the lighter. Reactants and products are each at their lowest found, and apart, from runs that aren't among those timed here. Free molecules and solids were relaxed in rev-vdW-DF2 too, in cells and meshes of their own, and each method has one cutoff for them and the slab. Atoms count as bonded within 1.22 times the sum of their covalent radii plus 0.1 Å, and hollows of different stacking aren't told apart.", "search": "The learned potential PET-MAD began 18 scans and 40 guesses with the bonds half made, and refined the lowest, which it also tried at 24 other places. Another learned potential climbed from 32 copies of the lowest tops. DFT tried 3 of the lowest paths, and a lower one may exist. Moves between sites and conformers are taken to be faster than the step. One calculator jumped between all these structures, which is the likely cause of any warning on its trajectory's energy.", "known_errors": ["Against 15 barriers of small molecules on Ru, Rh, Ir and NiAl, derived from measurements (three are those of functionals that match molecular beams, one of them RPBE), the mean absolute error was 0.41 eV (46% of the mean size) in rev-vdW-DF2, 0.50 (55%) in r²SCAN+rVV10, 0.35 (39%) in optB88-vdW and 0.16 (18%) in RPBE. On average rev-vdW-DF2 put the 7 from the gas 0.56 eV (77%) too low, the 5 splittings on the surface 0.29 eV (31%) too low and the 3 recombinations 0.28 eV (22%) too high. In rev-vdW-DF2, 29 differences between them of over 0.2 eV (0.87 on average) were 58% off, and 86% had the right sign. So rev-vdW-DF2 missed our pass mark (0.2 eV and 25%, with differences under 50% off and 85% right in sign). RPBE met it. Trends between faces are barely tested. No measured case had a halogen, a precursor or a large ligand, or was on Mo or a silicide.", "In all 26 whole reactions that were checked against tabulated enthalpies (of metal halides, carbonyls and RuO₄), all four methods put the way from the gaseous precursor to the film too far uphill, by a mean 1.6 to 1.9 eV a molecule (47% to 57% of the mean size). Their spread doesn't show this error, and how it's shared among the steps is unknown.", "A random 162 steps were searched again on PET-MAD alone, about three times as hard and from another seed. In rev-vdW-DF2 its top was over 0.1 eV lower (about 14% of a typical barrier) in 24, and that much higher in 11. Only 10 of the lower ones were converged saddles that lead to the products, and those were at most 0.5 eV lower.", "As a test of the program alone, VASP made r²SCAN+rVV10 single points on the same structures for 1099 steps of smaller fragments without spin. Its barriers differed from our DFT code's by a mean 0.004 eV (0.6% of their mean size), and by at most 0.03."], "outcome": "The top is a saddle that was converged on DFT's forces, with a negative curvature along its mode. DFT relaxations from its two sides gave the structures before and after it. Those could stop at 0.05 eV/Å, so either may be a shelf and no true minimum.", "top_above_the_reactants_eV": {"rev-vdW-DF2": 0.93, "r²SCAN+rVV10": 0.91, "optB88-vdW": 1.0, "RPBE": 1.02, "range": "0.11 eV, 11% of their mean size (0.09 eV without RPBE)"}, "top_above_the_free_molecule_eV": {"rev-vdW-DF2": -1.69, "r²SCAN+rVV10": -1.99, "optB88-vdW": -1.73, "RPBE": -0.45, "range": "1.54 eV, 105% of their mean size (0.30 eV without RPBE)", "signs": "agree"}, "reaction_energy_eV": {"rev-vdW-DF2": 0.37, "r²SCAN+rVV10": 0.32, "optB88-vdW": 0.5, "RPBE": 0.44, "range": "0.18 eV, 44% of their mean size (0.18 eV without RPBE)", "signs": "agree"}, "rates": {"about": "By transition-state theory, at kT/h over the highest in free energy of the top and the two sides, with no tunnelling, diffusion or count of equivalent paths. Where two fragments meet, a constant is per site, and is to be multiplied by both coverages. The adsorbate's atoms vibrate harmonically on a rigid slab, with imaginary modes and those under 50 cm⁻¹ raised to that, which understates the entropy of what is loosely bound.", "°C": [200, 300, 400], "forward": {"rev-vdW-DF2_zero_point_change_to_the_top_eV": -0.05, "rev-vdW-DF2_prefactor_over_the_top_at_300_°C_per_s": "7.8e+12", "log10_rate_constant_per_s": {"rev-vdW-DF2": [3.5, 5.1, 6.3], "r²SCAN+rVV10": [3.7, 5.3, 6.5], "optB88-vdW": [2.7, 4.5, 5.8], "RPBE": [2.5, 4.3, 5.6], "range": [1.2, 1.0, 0.9], "range_without_RPBE": [1.0, 0.8, 0.7]}}, "backward": {"rev-vdW-DF2_zero_point_change_to_the_top_eV": -0.01, "rev-vdW-DF2_prefactor_over_the_top_at_300_°C_per_s": "6.4e+12", "log10_rate_constant_per_s": {"rev-vdW-DF2": [6.9, 8.0, 8.7], "r²SCAN+rVV10": [6.7, 7.8, 8.5], "optB88-vdW": [7.6, 8.5, 9.2], "RPBE": [6.7, 7.8, 8.6], "range": [0.9, 0.7, 0.7], "range_without_RPBE": [0.9, 0.7, 0.7]}}, "from_the_gas": {"about": "Of an ideal gas that is trapped at every collision, and then either leaves or takes this step, on 15 sites a nm².", "collisions_per_site_and_s_at_10_Pa": [7700.0, 7000.0, 6500.0], "log10_chance_per_collision": {"rev-vdW-DF2": [0.0, 0.0, 0.0], "r²SCAN+rVV10": [0.0, 0.0, 0.0], "optB88-vdW": [0.0, 0.0, 0.0], "RPBE": [-1.3, -1.9, -2.4], "range": [1.3, 1.9, 2.4], "range_without_RPBE": [0.0, 0.0, 0.0]}}}, "in_rev-vdW-DF2": {"apart": {"Al(N(CH3)2)F2*": "Al to 2 Al and 1 Ir; N to 1 Al; F to 1 Al", "AlF2*": "Al to 2 Al and 2 Ir; F to 1 Al", "N(CH3)2*": "N to 1 Al and 1 Ir"}, "along_the_path": {"before": {"eV_against_the_top_on_the_structures_mesh": -0.97, "parting_Al1–N6_Å": 1.95, "bonded": "Al to 2 Al and 1 Ir; N to 1 Al; F to 1 Al"}, "top": {"eV_against_the_top_on_the_structures_mesh": 0.0, "parting_Al1–N6_Å": 2.8, "bonded": "Al to 2 Al and 1 Ir; N to 1 Al; F to 1 Al"}, "after": {"eV_against_the_top_on_the_structures_mesh": -0.69, "parting_Al1–N6_Å": 4.8, "bonded": "Al to 2 Al and 2 Ir; N to 1 Al and 1 Ir; F to 1 Al"}}, "at_the_top": {"bonds_to_the_slab_Å": {"Al1–Ir(s)": [2.37], "Al1–Al(s)": [2.86, 2.86], "N6–Al(s)": [1.94], "F12–Al(s)": [1.99]}, "own_bonds_Å": {"C2–N6": 1.47, "N6–C7": 1.47, "Al1–F11": 1.66, "Al1–F12": 1.78}, "bader_charge_e": -0.18, "bader_charges_e": {"Al1": 2.24, "C2": 0.31, "N6": -1.29, "C7": 0.29, "F11": -0.87, "F12": -0.94}, "work_function_eV": {"clean": 5.22, "with_it": 5.04}, "d_band_centre_of_the_bonded_atoms_when_clean_eV": -1.69, "largest_move_of_a_slab_atom_Å": 0.2, "wavenumbers_cm-1": "187i 67 89 94 130 166 184 190 234 241 255 259 280 324 334 476 550 824 893 1007 1068 1109 1115 1194 1374 1379 1397 1428 1433 1449 2807 2890 2914 2950 2953 2960", "structure_Å": "Al1 0.00 0.00 2.08; C2 3.16 -0.80 2.65; H3 4.22 -0.75 2.95; H4 3.01 -1.71 2.03; H5 2.55 -0.91 3.57; N6 2.76 0.40 1.90; C7 2.92 1.58 2.76; H8 2.55 2.49 2.25; H9 2.32 1.46 3.68; H10 3.97 1.73 3.05; F11 -0.04 0.58 3.64; F12 0.31 -1.76 2.13; Al(s) 2.03 0.43 0.10; Al(s) 0.27 -2.12 0.18; Ir(s) -0.59 0.44 -0.18"}}, "notes": ["No barrier was sought between the gas and its adsorbed state."], "run_times": ["a search for a fragment's poses with the learned potential PET-MAD (76 atoms): 313 s on 16 vCPUs (AMD EPYC).", "a search for a step's saddles with the learned potential PET-MAD (76 atoms): 746 s on 16 vCPUs (AMD EPYC).", "rev-vdW-DF2 search for a saddle and its ends in our DFT code, with the learned potential PET-MAD choosing the steps (76 atoms): 978 s on 16 vCPUs (Intel Xeon).", "rev-vdW-DF2 relaxation of a slab in our DFT code (64 atoms): 18 s on 16 vCPUs (AMD EPYC).", "rev-vdW-DF2 single point on a slab in our DFT code, with a search for lower electronic states, 3 runs (64 to 76 atoms): 13 to 445 s each on 16 vCPUs (AMD EPYC, Intel Xeon).", "r²SCAN+rVV10 single point on a slab in our DFT code, with a search for lower electronic states, 2 runs (64 to 76 atoms): 79 to 142 s each on 16 vCPUs (AMD EPYC, Intel Xeon).", "optB88-vdW single point on a slab in our DFT code, with a search for lower electronic states, 2 runs (64 to 76 atoms): 30 to 60 s each on 16 vCPUs (AMD EPYC).", "RPBE single point on a slab in our DFT code, with a search for lower electronic states, 2 runs (64 to 76 atoms): 19 to 108 s each on 16 vCPUs (AMD EPYC, Intel Xeon).", "searches for saddles and their ends with a learned potential, and not DFT (76 atoms): 6 s on one shared H100.", "rev-vdW-DF2 force constants of an adsorbate by finite differences in our DFT code, 2 runs (76 atoms): 679 to 2,179 s each on 16 vCPUs (AMD EPYC, Intel Xeon)."]}